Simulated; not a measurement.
{"step": "MoF6* + H* → MoF5* + HF*", "covered_by": "H*, 12 in the cell, or 10.7 a nm²", "face": "Mo(110)", "about": "Part of a network of reactions for the thermal atomic layer deposition of Mo on itself. The slab was cut from the crystal at rev-vdW-DF2's lattice (a = 3.149 Å), and is 6.7 Å thick, with its lowest 50% of atoms held. In rev-vdW-DF2's tests of this slab with Cl, CO and an adatom, a finer k-mesh than the energies' moved an energy of adsorption by up to 0.03 eV (1.5%), a wider cell (where the site was the same) by 0.02 eV (0.8%), and more held layers by 0.02 eV (0.9%), where the percentages are of those energies' mean size. ", "method": "Plane-wave PAW DFT in our DFT code. rev-vdW-DF2 made the structures and vibrations, from starts that learned potentials proposed, and r²SCAN+rVV10, optB88-vdW and RPBE are single points on those structures. optB88-vdW is close kin to rev-vdW-DF2, so their agreement shows little. RPBE has no dispersion, so it binds large fragments too weakly, to the slab and to each other. A star marks what is adsorbed. Energies are electronic, with no zero-point energy unless they say so. PET-MAD ran with D3 dispersion. The slab is Mo64, with its lowest 32 atoms held, in a cell of 1.12 nm² by 25 Å, with a dipole correction. Its k-mesh is 2×2 shifted for structures and 3×3 for energies, which are extrapolated from a Gaussian smearing of 0.2 eV. Each energy had a search for lower electronic states. rev-vdW-DF2's also tested for a magnet, and the other methods have spin only where it found one. In a bond or a structure the slab's atoms are marked (s) and the layer's (l), and z is from the slab's highest atom under the layer alone. Atoms count as bonded within 1.22 times the sum of their covalent radii plus 0.1 Å, and hollows of different stacking aren't told apart. Wavenumbers are with the slab held still, so by the reduced mass the stretch of a bond to one of its atoms is too low, by up to about half where that atom is much the lighter. The layer is held still too, so the stretch of a heavy atom's bond to one of its light atoms can be several times too low. The layer's copies are spectators, and whatever the equation names is added to them. Every structure has that same count, which stay whole on the slab but are arranged anew, and its energy is taken against the layer alone, as its own search arranged it, which needn't be the lowest way. What is added can squeeze the spectators into the rest of a small cell, which can cost more than on a wide face at this coverage. Only a metal atom that is added, bare or in a complex, may bond to spectators, and not if one of its ligands is their like. Any other bond to one counts as another species, and so as another step. Whether such a layer would form, or last at a process's temperature, isn't tested here. Each reactant and product is at its lowest found, in a cell of its own with the whole layer. But MoF6* was sought by landing the free molecule, so a lower form may lie behind a barrier. A path may pass through such a form, and the values still count from the given one.", "the_layer_alone_in_rev-vdW-DF2": {"copies_by_their_bonds": {"H to 3 Mo": 12}}, "search": "The learned potential PET-MAD began 36 scans and 80 guesses with the bonds half made, tried tops in 48 further arrangements of the spectators, and refined the lowest. DFT tried 1 of its lowest paths, and a lower one may exist. Moves between sites, of the spectators too, are taken to be faster than the step.", "known_errors": ["Against 15 barriers of small molecules on Ru, Rh, Ir and NiAl, derived from measurements (three are those of functionals that match molecular beams, one of them RPBE), the mean absolute error was 0.41 eV (46% of the mean size) in rev-vdW-DF2, 0.50 (55%) in r²SCAN+rVV10, 0.35 (39%) in optB88-vdW and 0.16 (18%) in RPBE. On average rev-vdW-DF2 put the 7 from the gas 0.56 eV (77%) too low, the 5 splittings on the surface 0.29 eV (31%) too low and the 3 recombinations 0.28 eV (22%) too high. In rev-vdW-DF2, 29 differences between them of over 0.2 eV (0.87 on average) were 58% off, and 86% had the right sign. So rev-vdW-DF2 missed our pass mark (0.2 eV and 25%, with differences under 50% off and 85% right in sign). RPBE met it. Trends between faces are barely tested. No measured case had a halogen, a precursor or a large ligand, or was on Mo or a silicide.", "In all 26 whole reactions that were checked against tabulated enthalpies (of metal halides, carbonyls and RuO₄), all four methods put the way from the gaseous precursor to the film too far uphill, by a mean 1.6 to 1.9 eV a molecule (47% to 57% of the mean size). Their spread doesn't show this error, and how it's shared among the steps is unknown.", "That check is of clean faces. Among spectators only two values were checked, water's binding among O on Ru and CO's barrier to burning among O on Rh (with 0.44 of a layer, against the measured 0.5), and the mean absolute error was 0.18 eV (20% of the mean size) in rev-vdW-DF2, 0.33 (37%) in r²SCAN+rVV10, 0.18 (21%) in optB88-vdW and 0.27 (30%) in RPBE. These are too few for a pass.", "A lower arrangement may exist. A fragment that is no step's reactant has seldom had such a start.", "Of 161 random states and tops on covered faces, a search twice as long from another seed found one lower by over 0.1 eV for 29 (18%), by 1.12 eV at most, and only a higher one for 25. It found one for 1 of the 2 that had none.", "In 14 random cases with no spin in the narrower cells, VASP's r²SCAN+rVV10 gave the saddles' heights over their two ends within 0.008 eV of this program's on average (1.0% of their mean size), and 0.04 eV at worst."], "outcome": "The top is a saddle that was converged on DFT's forces, with a negative curvature along its mode. DFT relaxations from its two sides gave the structures before and after it. Those could stop at 0.05 eV/Å, so either may be a shelf and no true minimum.", "top_above_the_reactants_eV": {"covered": {"rev-vdW-DF2": 1.24, "r²SCAN+rVV10": 1.29, "optB88-vdW": 1.34, "RPBE": 1.42, "range": "0.18 eV, 14% of their mean size (0.10 eV without RPBE)"}}, "rates": {"about": "By transition-state theory, at kT/h over the highest in free energy of the top and the two sides, with no tunnelling, diffusion or count of equivalent paths. Where two fragments meet, a constant is per site, and is to be multiplied by both coverages. The adsorbate's atoms vibrate harmonically on a rigid slab, with imaginary modes and those under 50 cm⁻¹ raised to that, which understates the entropy of what is loosely bound. They leave out the layer's own vibrations and the entropy of its arrangements. The products apart have no energy here, so no rise to them is counted.", "°C": [200, 300, 400], "forward": {"rev-vdW-DF2_zero_point_change_to_the_top_eV": -0.06, "rev-vdW-DF2_prefactor_over_the_top_at_300_°C_per_s": "1.8e+12", "log10_rate_constant_per_s": {"rev-vdW-DF2": [-0.3, 1.9, 3.5], "r²SCAN+rVV10": [-0.9, 1.4, 3.1], "optB88-vdW": [-1.5, 1.0, 2.7], "RPBE": [-2.3, 0.3, 2.1], "range": [2.0, 1.6, 1.4], "range_without_RPBE": [1.2, 0.9, 0.8]}}}, "in_rev-vdW-DF2": {"apart": {"MoF6*": "Mo to 3 Mo; F to 2 Mo (×3)", "H*": "H to 3 Mo", "MoF5*": "Mo to 4 Mo; F to 1 Mo (×3); F to 2 Mo"}, "along_the_path": {"before": {"eV_against_the_top_on_the_structures_mesh": -1.29, "parting_Mo1–F6_Å": 1.88, "forming_F6–H8_Å": 2.66, "bonded": "Mo to 4 Mo; F to 1 Mo (×3); F to 2 Mo; H to 3 Mo"}, "top": {"eV_against_the_top_on_the_structures_mesh": 0.0, "parting_Mo1–F6_Å": 2.17, "forming_F6–H8_Å": 1.22, "bonded": "Mo to 4 Mo; F to 1 Mo (×4); H to 1 Mo"}, "after": {"eV_against_the_top_on_the_structures_mesh": -1.3, "parting_Mo1–F6_Å": 4.07, "forming_F6–H8_Å": 0.99, "bonded": "Mo to 4 Mo; F to 1 Mo (×4); F to 2 Mo"}}, "at_the_top": {"bonds_to_the_slab_Å": {"Mo1–Mo(s)": [2.55, 2.9, 2.93, 3.24], "F2–Mo(s)": [2.19], "F3–Mo(s)": [2.15], "F5–Mo(s)": [2.14], "F7–Mo(s)": [2.2], "H8–Mo(s)": [2.16]}, "own_bonds_Å": {"Mo1–F2": 2.02, "Mo1–F3": 2.03, "Mo1–F4": 1.91, "Mo1–F5": 2.0, "Mo1–F6": 2.17, "Mo1–F7": 2.08, "F6–H8": 1.22}, "bader_charge_e": -1.62, "bader_charges_e": {"Mo1": 1.97, "F2": -0.64, "F3": -0.65, "F4": -0.58, "F5": -0.63, "F6": -0.63, "F7": -0.66, "H8": 0.19}, "work_function_eV": {"the_layer_alone": 4.84, "with_it": 6.05}, "wavenumbers_cm-1": "1098i 60 73 118 126 146 188 202 213 236 263 285 321 342 348 360 383 390 428 469 498 607 746 886", "to_the_nearest_spectators_Å": ["F7–H(l) 2.19", "F2–H(l) 2.22", "F5–H(l) 2.23"], "structure_Å": "Mo1 0.00 0.00 2.18; F2 -1.09 1.70 2.22; F3 1.84 -0.86 2.15; F4 0.01 -0.28 4.07; F5 1.36 1.47 2.20; F6 -2.10 -0.39 2.58; F7 -0.25 -2.06 1.95; H8 -2.66 0.08 1.60; Mo(s) 2.19 -1.06 0.03; Mo(s) 1.31 1.49 0.05; Mo(s) -0.59 -1.15 -0.03; Mo(s) -1.40 1.47 0.07; Mo(s) -3.30 -1.14 -0.06; H(l) -2.21 -2.22 0.99; H(l) -0.97 3.66 1.20; H(l) 1.72 3.36 1.07"}}, "notes": ["MoF6* is bound differently on the clean face (Mo to 2 Mo; F to 1 Mo (×4)), so the two faces' values are of unlike states."], "doubts": ["Some of these results are doubtful; see the notes after them."], "notes_on_the_results": {"doubts": ["In rev-vdW-DF2 1 of 5 starts of MoF6* didn't stay as they were. The lowest of those became MoF5* + F*, 0.25 eV below the given state, which may be short-lived.", "In MoF6* one Mo–F bond is 2.39 Å, against another's 1.85, so that ligand has nearly left.", "In rev-vdW-DF2 2 of 5 starts of MoF5* didn't stay as they were. The lowest of those became MoF4* + F*, 0.18 eV below the given state, which may be short-lived.", "In rev-vdW-DF2 4 of 5 starts of MoF5* on the clean face didn't stay as they were. The lowest of those became MoF4* + F*, 0.76 eV below the given state, which may be short-lived.", "On PET-MAD 55 of 64 starts of MoF5* on the clean face broke up, so it may split as it lands. Its state is only the lowest that stayed whole."]}, "run_times": ["a search for a fragment's layers with the learned potential PET-MAD (90 atoms): 822 s on 16 vCPUs (AMD EPYC).", "anneals by molecular dynamics, and relaxations with a learned potential, and not DFT (76 atoms): 95 s on one shared H100.", "relaxations with a learned potential, and not DFT (76 atoms): 1 s on one shared H100.", "rev-vdW-DF2 relaxation of a slab in our DFT code, 4 runs (76 atoms): 32 to 35 s each on 16 vCPUs (AMD EPYC).", "rev-vdW-DF2 single point on a slab in our DFT code, with a search for lower electronic states, 4 runs (76 to 84 atoms): 19 to 304 s each on 16 vCPUs (AMD EPYC).", "a search for a fragment's poses with the learned potential PET-MAD (71 atoms): 204 s on 16 vCPUs (AMD EPYC).", "a search for a step's saddles with the learned potential PET-MAD, 2 runs (72 to 84 atoms): 1,881 to 2,746 s each on 16 vCPUs (AMD EPYC).", "a search for a fragment's poses among spectators with the learned potential PET-MAD (83 atoms): 443 s on 16 vCPUs (AMD EPYC).", "rev-vdW-DF2 search for a saddle and its ends in our DFT code, with the learned potential PET-MAD choosing the steps, 3 runs (84 atoms): 253 to 8,176 s each on 16 vCPUs (AMD EPYC).", "r²SCAN+rVV10 single point on a slab in our DFT code, with a search for lower electronic states, 2 runs (76 to 84 atoms): 164 to 184 s each on 16 vCPUs (AMD EPYC).", "optB88-vdW single point on a slab in our DFT code, with a search for lower electronic states, 2 runs (76 to 84 atoms): 36 to 46 s each on 16 vCPUs (AMD EPYC).", "RPBE single point on a slab in our DFT code, with a search for lower electronic states, 2 runs (76 to 84 atoms): 33 to 37 s each on 16 vCPUs (AMD EPYC).", "rev-vdW-DF2 force constants of an adsorbate by finite differences in our DFT code, 2 runs (84 atoms): 272 to 365 s each on 16 vCPUs (AMD EPYC)."]}